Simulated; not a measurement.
{"formula": "Zr10IrSb5", "space_group": "I422", "property": "orbital make-up of the electronic states", "method": {"name": "r²SCAN, with Löwdin's projections of the states", "program": "our DFT code", "known_error": "In our tests on 61 crystals, our DFT code and VASP agreed within 0.05 eV on a centre and 1 point on a share nine times in ten, but another choice of orbitals often changes a share by 10 to 60% of itself, and typically moves a centre by 0.1 eV, or by 0.3 for an early metal's d and 0.7 for a metal's p."}, "notes": ["Our DFT code projects the states on free atoms' orbitals, made orthogonal by Löwdin's method, and our own script averages over energy, so counts and shares are approximate.", "A shell's centre is the mean energy of the middle 80% of its filled states, over all its element's atoms, and its marks are the means around their 10% and 90% points. Its count includes its share of the bonds, so a formally empty shell has one too.", "Energies are from the Fermi level, and states are counted down to −12 eV, or −17 for Zr 4d, Sb 5s and Sb 5p. A shell may have gaps between its marks, so its centre is a mean and needn't be a level. Weight in a distant band can pull a mark far out, and the centre too.", "Densities of states are of both spins, and are converged to about 5%, except beside narrow peaks and in dips. Those at the Fermi level are averaged over about 0.1 eV, so beside a steep edge they take in its tail.", "The rest of the states lies in shells that aren't named, such as most elements' outer s, or in no orbital, as between the atoms. Most metals' empty p shells aren't projected on, so their neighbours' counts and shares take in part of that weight.", "These states are calculated without spin–orbit coupling, which would split Ir 5d and Sb 5p."], "values": {"filled_shells": {"Zr 4d": {"electrons_per_atom": 3.2, "centre_eV": -1.84, "lower_mark_eV": -5.3, "upper_mark_eV": -0.3}, "Ir 5d": {"electrons_per_atom": 7.9, "centre_eV": -3.1, "lower_mark_eV": -4.4, "upper_mark_eV": -1.4}, "Sb 5s": {"electrons_per_atom": 1.4, "centre_eV": -10.36, "lower_mark_eV": -11.0, "upper_mark_eV": -8.5}, "Sb 5p": {"electrons_per_atom": 3.6, "centre_eV": -3.76, "lower_mark_eV": -5.3, "upper_mark_eV": -2.2}}, "states_at_the_fermi_level_per_eV_per_atom": 0.7, "mean_states_per_eV_per_atom_in_ranges_from_the_fermi_level": {"−1.5 to 0 eV": 0.94, "−0.3 to 0 eV": 0.72, "0 to 0.3 eV": 0.61, "0 to 1.5 eV": 0.67}, "shares_at_the_fermi_level_percent": {"Zr 4d": 80, "Ir 5d": 7, "Sb 5p": 4, "Sb 5s": 1, "the rest": 8}, "states_at_the_fermi_level_per_eV_per_atom_of_its_element": {"Zr 4d": 0.9, "Ir 5d": 0.78, "Sb 5s": 0.011, "Sb 5p": 0.081}}, "structure": {"cell": {"a": 11.157, "c": 5.596}, "sites": [["Zr", "4c", 0, 0.5, 0], ["Zr", "16k", 0.0766, 0.2158, 0.2458], ["Ir", "2a", 0, 0, 0], ["Sb", "2b", 0, 0, 0.5], ["Sb", "8j", 0.1632, 0.6632, 0.25]], "relaxed_in": "r²SCAN", "starting_structure": "a calculated one, made by putting other elements into a structure from the Materials Project or the Crystallography Open Database and relaxing it with the learned potential PET-OMat"}, "ground_state": {"method": "r²SCAN", "program": "our DFT code", "energy_above_hull_meV_per_atom": 13, "magnetic_order": "none"}, "notes_on_the_results": {"notes": ["Within 1.5 eV of the Fermi level the density of states, per eV and atom and averaged over about 0.1 eV, is highest (1.26) at −0.90 eV. It stays above half of that from −1.43 to +0.13 eV. Within 1.5 eV of the Fermi level it is lowest (0.46) at the lower end of that range."]}, "run_times": {"this_property": ["Our DFT code, r²SCAN single point with density of states (16 atoms, 7×7×7 k-mesh, 13×13×13 k-mesh for the density of states): 2.0 min on 16 vCPUs (AMD EPYC)."]}}